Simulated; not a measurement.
{"material": "amorphous Bi₅₄La₂₆Hf₂₀ oxide", "nominal_atomic_percent": {"Bi": 20.77, "Hf": 7.69, "La": 10.0, "O": 61.54}, "how_its_cells_were_made": "The learned potential PET-MAD-S 1.6 cooled 6 melts of about 100 atoms (starting temperature 4300 to 4500 K) at 95 to 98 K/ps, with its pressure corrected to DFT's, to 45% of their starting temperature, and then to 300 K in a few ps. VASP, in r²SCAN+rVV10 without spin, then relaxed each glass's atoms and volume at 0 K. Springs kept the hot anions from pairing. So fast a quench leaves more disorder than a real glass has, and the composition may really crystallise or unmix.", "cell": "Number 4 of 6. One cell's values scatter about the glass's.", "atoms_in_the_cell": {"Bi": 20, "Hf": 8, "La": 10, "O": 61}, "structure": {"method": "A learned potential's quench, last relaxed in r²SCAN+rVV10 by our DFT code.", "cubic_cell_side_angstrom": 11.949, "positions_angstrom": {"Bi": [[3.23, 11.1, 3.85], [5.13, 8.3, 3.16], [1.05, 7.93, 2.33], [6.25, 10.95, 1.63], [3.22, 11.63, 7.31], [7.38, 6.76, 7.87], [10.7, 3.6, 3.03], [0.16, 0.84, 9.38], [6.97, 1.08, 9.52], [4.08, 4.08, 9.4], [7.0, 5.62, 4.52], [0.3, 9.59, 5.56], [9.33, 0.2, 3.0], [5.81, 8.0, 11.03], [0.64, 0.75, 1.42], [9.3, 10.62, 7.43], [10.53, 6.73, 6.26], [7.39, 2.75, 1.53], [4.1, 2.65, 4.22], [8.02, 6.11, 1.26]], "Hf": [[2.02, 6.98, 11.14], [9.94, 2.8, 11.19], [6.81, 3.57, 7.07], [6.0, 10.01, 8.18], [7.27, 4.55, 10.33], [4.21, 1.6, 0.41], [7.85, 8.95, 4.81], [0.51, 9.04, 9.07]], "La": [[10.42, 6.1, 9.78], [0.8, 1.64, 5.03], [6.6, 0.39, 5.46], [3.15, 10.28, 11.37], [4.24, 5.22, 1.36], [1.29, 4.02, 7.79], [9.89, 2.96, 7.19], [1.93, 5.44, 4.61], [3.46, 7.59, 7.68], [1.35, 3.54, 11.57]], "O": [[5.52, 11.27, 3.55], [8.08, 4.54, 2.67], [10.01, 1.88, 9.39], [9.42, 8.82, 6.22], [9.06, 4.81, 11.6], [10.46, 1.68, 4.06], [5.91, 5.42, 7.13], [1.91, 8.7, 0.6], [1.13, 9.69, 3.52], [11.13, 4.92, 7.73], [0.51, 2.77, 2.07], [11.11, 7.66, 8.09], [5.48, 5.46, 9.94], [7.64, 1.36, 3.29], [5.11, 9.83, 10.13], [2.18, 0.84, 3.16], [5.76, 7.94, 8.5], [2.45, 5.82, 6.74], [6.11, 3.02, 9.04], [3.95, 4.68, 3.66], [4.02, 7.11, 11.62], [11.86, 4.01, 4.78], [6.15, 7.77, 5.09], [2.81, 7.15, 3.09], [11.59, 1.55, 11.54], [4.12, 0.34, 5.53], [7.93, 6.55, 9.94], [2.45, 3.13, 5.61], [5.25, 9.21, 0.96], [3.83, 3.48, 11.42], [6.02, 6.58, 2.35], [2.24, 1.2, 0.18], [5.54, 0.04, 8.05], [1.69, 2.44, 9.46], [8.58, 7.04, 4.32], [7.91, 10.04, 8.88], [11.07, 10.44, 8.52], [7.18, 9.24, 2.9], [4.18, 9.8, 7.11], [9.57, 2.3, 1.27], [7.8, 1.75, 7.15], [4.21, 11.68, 1.25], [0.12, 7.61, 10.59], [8.28, 4.33, 5.87], [8.31, 4.39, 8.55], [5.71, 2.8, 5.62], [4.94, 2.74, 1.83], [0.26, 7.39, 5.1], [1.48, 9.02, 7.26], [1.71, 11.33, 5.68], [7.86, 2.63, 11.01], [1.86, 5.63, 0.7], [8.68, 10.99, 4.6], [11.34, 4.14, 10.61], [2.48, 8.35, 9.64], [6.92, 10.06, 6.32], [0.06, 1.91, 7.18], [5.44, 0.97, 11.02], [6.54, 4.94, 0.37], [2.2, 5.4, 9.81], [1.31, 10.72, 10.05]]}}, "density": {"method": "The volume that VASP's r²SCAN+rVV10 gave after the learned potential's quench.", "known_error": "It was 4% from the measured density (root mean square) in 45 oxide glasses and dense films.", "g_per_cm3": 7.76}, "thermal_conductivity": {"method": "Calculated by the harmonic theory of Allen and Feldman, in r²SCAN+rVV10 without spin, by our plane-wave PAW DFT code. That relaxed the cell's atoms again at its volume, to 0.003 eV/Å, and found its force constants by perturbation theory, at 500 eV and Γ. They were interpolated to 4×4×4 wavevectors, with the long-ranged forces of the Born charges. A mode's diffusivity sums its couplings to the others by the heat flux, and we gave that sum's delta function a Gaussian's standard deviation of 0.82 meV, which is four spacings of the lower half of the modes. The modes have Bose–Einstein statistics, and the structure is frozen at every temperature. Anharmonicity, the long free paths of sound waves, any electrons' heat and a film's interfaces are left out.", "known_error": "It usually reads low, and it failed its check on films. For about 55 bulk oxide glasses at room temperature, it gave a median 0.8 of the measured value, and 0.65 to 1.1 for eight in ten. About a quarter of those were measured as diffusivities, which we multiplied by our own heat capacities. For 19 oxide and nitride films the median was 0.8 too, but that range was 0.5 to 1.6, and it predicted the changes between one laboratory's films no better than assuming none. In–Zn and In–Ga–Zn oxides read 0.45 to 0.75, and no oxide of Hf or Zr could be checked. Other temperatures are nearly unchecked, and the cold values can be much lower still, as Si₃N₄'s was at 100 K.", "at_300_k_w_per_m_k": 0.575, "along_x_y_and_z_at_300_k_w_per_m_k": [0.586, 0.556, 0.583], "by_temperature_w_per_m_k": {"100 K": 0.316, "150 K": 0.419, "200 K": 0.492, "250 K": 0.542, "300 K": 0.575, "400 K": 0.615, "500 K": 0.636, "600 K": 0.648}}, "dielectric_response": {"method": "Perturbation theory in r²SCAN+rVV10 by our DFT code, on a shifted 2×2×2 mesh, with the ions' part from the harmonic modes at Γ. One soft mode can dominate that part in a cell.", "known_error": "These weren't themselves checked against measurements. In 356 oxide cells both constants were a median 2% above those of a method in VASP, whose static constant erred by about 25% against measured oxides. That one was 1.6 to 1.8 times too high for five of nine films with much La or Zr, and only 0.4 to 0.6 of the four highest measured constants, those of Nb₂O₅, SrTa₂O₆, LaLuO₃ and a bismuth borate.", "electronic_dielectric_constant": 4.62, "static_dielectric_constant": 24.0, "mean_born_charges_e": {"Bi": 3.77, "Hf": 4.86, "La": 4.19, "O": -2.56}}, "run_times": ["r²SCAN+rVV10 relaxation, perturbation theory with a field and Allen–Feldman sums in our DFT code (99 atoms): 944 s on 16 vCPUs (AMD EPYC)."]}